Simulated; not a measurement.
{"formula": "ScInTe3", "space_group": "Cmc2_1", "property": "point defect", "of": {"defect": "Te vacancy", "site": ["Te", "4a", 0, 0.0582, 0.7542]}, "method": {"name": "r²SCAN+rVV10 supercell at one k-point, searched from several starting structures in PBEsol, corrected for its size, and set against HSE06's band edges", "program": "VASP 6.6.1, with our DFT code for the band edges and the permittivity, and pydefect 0.10.1 for the correction", "known_error": "Seven anion vacancies' levels were 0.6 eV from measured ones on average; formation energies were 0.5 eV off for Schottky and Frenkel pairs, nearly all in halides, and a like calculation of neutral oxygen vacancies was 0.8 eV off."}, "notes": ["Charges from +2 to −2 were calculated, in a supercell of 50 atoms whose images lie 11.1 Å apart. There, at one mean-value k-point, away from Γ, VASP relaxed 16 defect structures with PBEsol, and then, with r²SCAN+rVV10, the best at each charge that the defect held. A relaxation stops, often at its first step in the second functional, once it is predicted to gain under 4 meV more in the first or 8 meV in the second, and that gain is counted. One that runs out of steps may have up to 50 meV left. The size correction (after Kumagai and Oba) uses a static permittivity of 9.3 to 18.2 by axis. Of three sites it is on the one that is lowest at a charge of +2, by 0.30 and 0.59 eV in PBEsol. Its other charges were started only there, and on another site its levels may differ.", "The remaining notes are on the crystal's structure and ground state.", "Without spin–orbit coupling, a narrow gap in r²SCAN+rVV10 of a compound of Sb, Te, Hg or Tl can be too wide as well as too narrow.", "With spin–orbit coupling a gap in r²SCAN+rVV10 is usually too narrow, so it needn't be nearer the real one than the gap without."], "caution": "Some of these results are doubtful; see the notes after them.", "structure": {"cell": {"a": 4.281, "b": 21.829, "c": 7.065}, "sites": [["Sc", "4a", 0, 0.1675, 0], ["In", "4a", 0, 0.3809, 0.0804], ["Te", "4a", 0, 0.0582, 0.7542], ["Te", "4a", 0, 0.2683, 0.2816], ["Te", "4a", 0, 0.3964, 0.695]], "relaxed_in": "r²SCAN+rVV10", "starting_structure": "a calculated one from the Alexandria database"}, "values": {"host_band_gap_eV": 1.16, "stable_charges": [2, 0], "further_charges_may_be_stable": true, "transition_levels": [{"charges": "+2/0", "above_valence_band_eV": 0.04, "below_conduction_band_eV": 1.12}], "formation_energy_with_fermi_level_at_valence_band_top_eV": {"+2": 1.44, "+1": 2.32, "0": 1.52}, "formation_energy_with_fermi_level_in_mid_gap_eV": 1.52, "growth_for_these_energies": {"favours_the_defect": "most", "chemical_potentials_from_elements_at_0_K_eV": {"Te": -0.28}, "in_equilibrium_with": ["the phases into which the crystal would decompose, in its place", "solid In₂Te₃ from our own calculations", "solid In₇Te₁₀ from the Materials Project"]}, "opposite_growth": {"chemical_potentials_from_elements_at_0_K_eV": {"Te": -0.01}, "in_equilibrium_with": ["the phases into which the crystal would decompose, in its place", "solid In₂Te₃ from our own calculations", "solid In₂Te₅ from the Materials Project"], "adds_to_formation_energy_eV": 0.26}}, "ground_state": {"method": "r²SCAN+rVV10", "program": "our DFT code", "energy_above_hull_meV_per_atom": 18, "magnetic_order": "none"}, "notes_on_the_results": {"notes": ["Aligned by the mean electrostatic potential, HSE06's valence-band top lies 0.19 eV below r²SCAN+rVV10's, and its conduction-band bottom 0.23 eV above r²SCAN+rVV10's, whose gap is 0.74 eV with the supercell's settings. These values leave out spin–orbit coupling, which narrows the ground state's gap by 0.27 eV. Unless it is said below, a deep level stays put while those edges move, so its depth changes by that edge's shift.", "The level (+2/0) takes more than one electron at once (negative U), and there the charge +1 lies 0.84 eV higher.", "At a charge of +2, one In atom nearby moves 1.1 Å away from the site, and then has 4 Te at 2.70 to 3.28 Å, while one other In atom moves 1.0 Å away from the site. At a charge of 0, its 2 nearest In (at first 2.80 Å away) move about 0.5 Å inwards, and its nearest Sc (at first 2.95 Å away) moves about 0.3 Å outwards. At a charge of −2, its 2 nearest In (at first 2.80 Å away) move about 0.6 Å inwards, and its nearest Sc (at first 2.95 Å away) moves about 0.15 Å inwards.", "These energies put the crystal 18 meV per atom above its competing phases of other formulas, which is within the functional's error, so it is taken as level with them, which narrows the chemical potentials' range or fixes them.", "The following capture's numbers are only for information, and aren't settled, since the energy of one of its two charges isn't. At a charge of −2 the defect can capture a hole from the valence-band top, which frees 0.98 eV. The atoms then move, by 7.2 amu^½ Å in mass-weighted distance, and give 0.19 eV to phonons, so the emission peaks at 0.79 eV. Of that relaxation, 0.04 eV is the correction for the cell's size, mostly for the ions' polarisation beyond it. The motion and its forces are only those within the cell. By the forces that set off that motion, the phonons' mean energy is 18 meV, and so the Huang–Rhys factor is 11. That makes the band 0.14 eV wide at half its height in the cold, and 0.24 eV at 300 K. The two states' parabolas cross 0.80 eV up, which is the classical barrier to capture without light. Any error in HSE06's gap passes into these energies. This capture is at the level (−1/−2), 0.98 eV above the valence-band top and 0.18 eV below the conduction-band bottom. That isn't among the levels above, since the state at a charge of −1 misses being stable by 0.00 eV where it comes nearest. In that state, with one unpaired electron and 44% of the atoms' spin on two In and one Te, its 2 nearest In (at first 2.80 Å away) move about 0.6 Å inwards, and its nearest Sc (at first 2.95 Å away) moves about 0.2 Å outwards.", "That near the valence-band top, and at so high a charge, (+2/0) may not lie in the gap at all, given the error of the correction for the cell's size.", "The energy at a charge of −2 turns on whether one of its orbitals shifts with a band edge from r²SCAN to HSE06, so neither that nor its levels are settled. Whether a charge more negative than 0 is stable isn't known, since that turns on an energy that this method can't give.", "These numbers aren't settled, and are only for information. With the Fermi level at the valence-band top, the formation energy came out at 2.51 eV at a charge of −1 and 3.49 eV at −2. Counted from the valence-band top, the runs put the level (0/−2) at 0.99 eV.", "The level (+2/0) lies inside r²SCAN's own valence band, and would leave the gap if it moved with that edge to HSE06's. Only the nearest neighbours are listed, so longer bonds may be left out."]}, "run_times": {"this_property": ["Our DFT code, r²SCAN single point, 2 runs (10 atoms): 9 s (36 k-points) and 17 s (120 k-points) on 4 vCPUs (AMD EPYC 9R45).", "Our DFT code, r²SCAN single point with band energies (10 atoms, 60 k-points, bands at 103 k-points): 14 s on 16 vCPUs (AMD EPYC).", "Our DFT code, r²SCAN single point with band energies, 2 runs (10 atoms): 17 s (60 k-points, bands at 16 k-points) and 19 s (80 k-points, bands at 4 k-points) on 4 vCPUs.", "Our DFT code, HSE06 single point (10 atoms, 80 k-points): 1.8 min on 32 vCPUs (AMD EPYC).", "Our DFT code, r²SCAN DFPT Γ-point phonons, permittivity and Born charges with their ground state (10 atoms, 60 k-points, 240-point k-mesh for the density and further k-points of its own for the field's response): 16 min on 4 vCPUs (Intel Xeon Platinum 8488C).", "pydefect, finite-size charge corrections, 18 runs: 2 to 3 s each on 4 vCPUs, summing to 40 s.", "Its runs, timed or not, include those on the perfect crystal, and any on an element, but not those behind its hull of competing phases."]}}